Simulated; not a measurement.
{"series": "Core levels of the products of the adsorption of MoO2Cl2 on H-ended (100) faces", "what_changes": "the semiconductor", "about": "These values are gathered from the members' own records, and the series may have further members that aren't given here. A pair of members is compared in the methods that have both. The methods disagree on it if two put it in opposite orders, each by more than any stated margin, and it's otherwise too close to tell if one is within that margin. Signs are counted likewise. A percentage is null where the mean size is within the margin. Agreement between methods doesn't show that they're right.", "quantities": [{"quantity": "Mo 3d5/2 binding energy from the clean face's vacuum level, in eV", "methods_and_checks": ["Plane-wave PAW DFT in VASP 6.6.1, as the difference of total energies with and without a core hole, corrected on a surface for the hole's periodic images. Each functional takes the same structure, which r²SCAN+rVV10 in our DFT code relaxed, mostly from a learned potential's proposal. Each element's binding energies are tied to one measured line, so the functionals' agreement on their size shows little, and it's their changes between members that test them. The runs have a frozen core, and on our test molecules r²SCAN's 2p shifts of Al, Si, P and S were on average 6 to 7% larger than all-electron PySCF's, by up to 0.6 eV, and some metals' were off by as large a share or more. A small shift whose initial- and final-state parts nearly cancel can be off by a larger one. A member with unlike atoms of an element gives the sort that its note names. Unless the quantity names an element, that atom can be of another element from one member to the next, as the one that binds comes first. Outside metals each face has its own zero, its vacuum level, so a change of binding energy between faces includes that of their potentials, and spectra wouldn't show it as it stands. Members can differ in their site and coverage, and their own records have the known errors."], "members": [{"member": "Si(100)-(2×1), with one H on each dimer atom", "note": "3d5/2 of Mo in Cl2HMoO, bonded to O, H and 2 Cl, and to Si of the surface; its own record has a doubt; its sort is unchecked against measurements. Its energy was slow to settle, probably as electrons drifted into a level that the hole pulls down, so every functional's value may include some or all of that transfer.", "r²SCAN": 234.88, "HSE06": 235.47, "PBEsol": 234.44}, {"member": "Si₀.₅Ge₀.₅(100)-(2×1), with one H on each dimer atom", "note": "3d5/2 of Mo in Cl2HMoO, bonded to O, H and 2 Cl, and to Ge of the surface; its own record has a doubt; its sort is unchecked against measurements. Its energy was slow to settle, probably as electrons drifted into a level that the hole pulls down, so every functional's value may include some or all of that transfer. Its values, but for PBEsol's, are from a second start, which stops sooner, with less transfer of electrons, and where a transfer is real the first may be the better.", "HSE06": 235.65, "PBEsol": 234.79}, {"member": "Ge(100)-(2×1), with one H on each dimer atom", "note": "3d5/2 of Mo in Cl2MoO2, bonded to 2 O and 2 Cl, and to Ge of the surface; its own record has a doubt; its sort is unchecked against measurements. Its energy was slow to settle, probably as electrons drifted into a level that the hole pulls down, so every functional's value may include some or all of that transfer.", "r²SCAN": 235.63, "HSE06": 236.13, "PBEsol": 235.32}]}, {"quantity": "shift from free MoO2Cl2's Mo bonded to 2 O and 2 Cl, in eV", "methods_and_checks": ["Plane-wave PAW DFT in VASP 6.6.1, as the difference of total energies with and without a core hole, corrected on a surface for the hole's periodic images. Each functional takes the same structure, which r²SCAN+rVV10 in our DFT code relaxed, mostly from a learned potential's proposal. Each element's binding energies are tied to one measured line, so the functionals' agreement on their size shows little, and it's their changes between members that test them. The runs have a frozen core, and on our test molecules r²SCAN's 2p shifts of Al, Si, P and S were on average 6 to 7% larger than all-electron PySCF's, by up to 0.6 eV, and some metals' were off by as large a share or more. A small shift whose initial- and final-state parts nearly cancel can be off by a larger one. A member with unlike atoms of an element gives the sort that its note names. Unless the quantity names an element, that atom can be of another element from one member to the next, as the one that binds comes first. Outside metals each face has its own zero, its vacuum level, so a change of binding energy between faces includes that of their potentials, and spectra wouldn't show it as it stands. Members can differ in their site and coverage, and their own records have the known errors."], "members": [{"member": "Si(100)-(2×1), with one H on each dimer atom", "note": "3d5/2 of Mo in Cl2HMoO, bonded to O, H and 2 Cl, and to Si of the surface; counted from free MoO2Cl2's Mo bonded to 2 O and 2 Cl; its own record has a doubt; its sort is unchecked against measurements. Its energy was slow to settle, probably as electrons drifted into a level that the hole pulls down, so every functional's value may include some or all of that transfer.", "r²SCAN": -4.73, "HSE06": -4.81, "PBEsol": -4.7}, {"member": "Si₀.₅Ge₀.₅(100)-(2×1), with one H on each dimer atom", "note": "3d5/2 of Mo in Cl2HMoO, bonded to O, H and 2 Cl, and to Ge of the surface; counted from free MoO2Cl2's Mo bonded to 2 O and 2 Cl; its own record has a doubt; its sort is unchecked against measurements. Its energy was slow to settle, probably as electrons drifted into a level that the hole pulls down, so every functional's value may include some or all of that transfer. Its values, but for PBEsol's, are from a second start, which stops sooner, with less transfer of electrons, and where a transfer is real the first may be the better.", "r²SCAN": -4.35, "HSE06": -4.62, "PBEsol": -4.35}, {"member": "Ge(100)-(2×1), with one H on each dimer atom", "note": "3d5/2 of Mo in Cl2MoO2, bonded to 2 O and 2 Cl, and to Ge of the surface; counted from free MoO2Cl2's Mo bonded to 2 O and 2 Cl; its own record has a doubt; its sort is unchecked against measurements. Its energy was slow to settle, probably as electrons drifted into a level that the hole pulls down, so every functional's value may include some or all of that transfer.", "r²SCAN": -3.99, "HSE06": -4.14, "PBEsol": -3.83}], "agreement": {"margin": 0.1, "all methods": {"on_each_member's_sign": {"agree": 3, "disagree": 0}, "on_each_pair's_order": {"agree": 3, "disagree": 0}}, "HSE06 against r²SCAN": {"on_each_member's_sign": {"agree": 3, "disagree": 0}, "on_each_pair's_order": {"agree": 3, "disagree": 0}, "mean_difference": -0.167, "mean_absolute_difference_as_percent_of_the_mean_size": 3.8, "mean_absolute_difference_in_changes_between_members_as_percent_of_their_mean_size": 25.7}, "PBEsol against r²SCAN": {"on_each_member's_sign": {"agree": 3, "disagree": 0}, "on_each_pair's_order": {"agree": 3, "disagree": 0}, "mean_difference": 0.0633, "mean_absolute_difference_as_percent_of_the_mean_size": 1.5, "mean_absolute_difference_in_changes_between_members_as_percent_of_their_mean_size": 21.6}}}, {"quantity": "O 1s binding energy from the clean face's vacuum level, in eV", "methods_and_checks": ["Plane-wave PAW DFT in VASP 6.6.1, as the difference of total energies with and without a core hole, corrected on a surface for the hole's periodic images. Each functional takes the same structure, which r²SCAN+rVV10 in our DFT code relaxed, mostly from a learned potential's proposal. Each element's binding energies are tied to one measured line, so the functionals' agreement on their size shows little, and it's their changes between members that test them. The runs have a frozen core, and on our test molecules r²SCAN's 2p shifts of Al, Si, P and S were on average 6 to 7% larger than all-electron PySCF's, by up to 0.6 eV, and some metals' were off by as large a share or more. A small shift whose initial- and final-state parts nearly cancel can be off by a larger one. A member with unlike atoms of an element gives the sort that its note names. Unless the quantity names an element, that atom can be of another element from one member to the next, as the one that binds comes first. Outside metals each face has its own zero, its vacuum level, so a change of binding energy between faces includes that of their potentials, and spectra wouldn't show it as it stands. Members can differ in their site and coverage, and their own records have the known errors."], "members": [{"member": "Si(100)-(2×1), with one H on each dimer atom", "note": "1s of O, bonded to 2 Si of the surface; its sort is unchecked against measurements", "r²SCAN": 535.77, "HSE06": 535.71, "PBEsol": 535.8}, {"member": "Si₀.₅Ge₀.₅(100)-(2×1), with one H on each dimer atom", "note": "1s of O, bonded to 2 Si of the surface; its sort is unchecked against measurements", "r²SCAN": 535.76, "HSE06": 535.65, "PBEsol": 535.78}, {"member": "Ge(100)-(2×1), with one H on each dimer atom", "note": "1s of O in Cl2MoO2, bonded to Mo, and to Ge of the surface; its own record has a doubt; its sort is unchecked against measurements. Its energy was slow to settle, probably as electrons drifted into a level that the hole pulls down, so every functional's value may include some or all of that transfer.", "r²SCAN": 535.73, "HSE06": 535.69, "PBEsol": 535.84}], "agreement": {"margin": 0.1, "all methods": {"on_each_member's_sign": {"agree": 3, "disagree": 0}, "on_each_pair's_order": {"agree": 0, "disagree": 0, "too_close_to_tell": 3}}, "HSE06 against r²SCAN": {"on_each_member's_sign": {"agree": 3, "disagree": 0}, "on_each_pair's_order": {"agree": 0, "disagree": 0, "too_close_to_tell": 3}, "mean_difference": -0.07, "mean_absolute_difference_as_percent_of_the_mean_size": 0.0, "mean_absolute_difference_in_changes_between_members_as_percent_of_their_mean_size": null}, "PBEsol against r²SCAN": {"on_each_member's_sign": {"agree": 3, "disagree": 0}, "on_each_pair's_order": {"agree": 0, "disagree": 0, "too_close_to_tell": 3}, "mean_difference": 0.0533, "mean_absolute_difference_as_percent_of_the_mean_size": 0.0, "mean_absolute_difference_in_changes_between_members_as_percent_of_their_mean_size": null}}}, {"quantity": "shift from free MoO2Cl2's O bonded to Mo, in eV", "methods_and_checks": ["Plane-wave PAW DFT in VASP 6.6.1, as the difference of total energies with and without a core hole, corrected on a surface for the hole's periodic images. Each functional takes the same structure, which r²SCAN+rVV10 in our DFT code relaxed, mostly from a learned potential's proposal. Each element's binding energies are tied to one measured line, so the functionals' agreement on their size shows little, and it's their changes between members that test them. The runs have a frozen core, and on our test molecules r²SCAN's 2p shifts of Al, Si, P and S were on average 6 to 7% larger than all-electron PySCF's, by up to 0.6 eV, and some metals' were off by as large a share or more. A small shift whose initial- and final-state parts nearly cancel can be off by a larger one. A member with unlike atoms of an element gives the sort that its note names. Unless the quantity names an element, that atom can be of another element from one member to the next, as the one that binds comes first. Outside metals each face has its own zero, its vacuum level, so a change of binding energy between faces includes that of their potentials, and spectra wouldn't show it as it stands. Members can differ in their site and coverage, and their own records have the known errors."], "members": [{"member": "Si(100)-(2×1), with one H on each dimer atom", "note": "1s of O, bonded to 2 Si of the surface; counted from free MoO2Cl2's O bonded to Mo; its sort is unchecked against measurements", "r²SCAN": -2.62, "HSE06": -2.73, "PBEsol": -2.67}, {"member": "Si₀.₅Ge₀.₅(100)-(2×1), with one H on each dimer atom", "note": "1s of O, bonded to 2 Si of the surface; counted from free MoO2Cl2's O bonded to Mo; its sort is unchecked against measurements", "r²SCAN": -2.63, "HSE06": -2.79, "PBEsol": -2.68}, {"member": "Ge(100)-(2×1), with one H on each dimer atom", "note": "1s of O in Cl2MoO2, bonded to Mo, and to Ge of the surface; counted from free MoO2Cl2's O bonded to Mo; its own record has a doubt; its sort is unchecked against measurements. Its energy was slow to settle, probably as electrons drifted into a level that the hole pulls down, so every functional's value may include some or all of that transfer.", "r²SCAN": -2.66, "HSE06": -2.75, "PBEsol": -2.62}], "agreement": {"margin": 0.1, "all methods": {"on_each_member's_sign": {"agree": 3, "disagree": 0}, "on_each_pair's_order": {"agree": 0, "disagree": 0, "too_close_to_tell": 3}}, "HSE06 against r²SCAN": {"on_each_member's_sign": {"agree": 3, "disagree": 0}, "on_each_pair's_order": {"agree": 0, "disagree": 0, "too_close_to_tell": 3}, "mean_difference": -0.12, "mean_absolute_difference_as_percent_of_the_mean_size": 4.6, "mean_absolute_difference_in_changes_between_members_as_percent_of_their_mean_size": null}, "PBEsol against r²SCAN": {"on_each_member's_sign": {"agree": 3, "disagree": 0}, "on_each_pair's_order": {"agree": 0, "disagree": 0, "too_close_to_tell": 3}, "mean_difference": -0.02, "mean_absolute_difference_as_percent_of_the_mean_size": 1.8, "mean_absolute_difference_in_changes_between_members_as_percent_of_their_mean_size": null}}}, {"quantity": "Cl 2p3/2 binding energy from the clean face's vacuum level, in eV", "methods_and_checks": ["Plane-wave PAW DFT in VASP 6.6.1, as the difference of total energies with and without a core hole, corrected on a surface for the hole's periodic images. Each functional takes the same structure, which r²SCAN+rVV10 in our DFT code relaxed, mostly from a learned potential's proposal. Each element's binding energies are tied to one measured line, so the functionals' agreement on their size shows little, and it's their changes between members that test them. The runs have a frozen core, and on our test molecules r²SCAN's 2p shifts of Al, Si, P and S were on average 6 to 7% larger than all-electron PySCF's, by up to 0.6 eV, and some metals' were off by as large a share or more. A small shift whose initial- and final-state parts nearly cancel can be off by a larger one. A member with unlike atoms of an element gives the sort that its note names. Unless the quantity names an element, that atom can be of another element from one member to the next, as the one that binds comes first. Outside metals each face has its own zero, its vacuum level, so a change of binding energy between faces includes that of their potentials, and spectra wouldn't show it as it stands. Members can differ in their site and coverage, and their own records have the known errors."], "members": [{"member": "Si(100)-(2×1), with one H on each dimer atom", "note": "2p3/2 of Cl in Cl2HMoO, bonded to Mo; its own record has a doubt; its sort is unchecked against measurements. Its energy was slow to settle, probably as electrons drifted into a level that the hole pulls down, so every functional's value may include some or all of that transfer.", "r²SCAN": 203.69, "HSE06": 203.78, "PBEsol": 203.71}, {"member": "Si₀.₅Ge₀.₅(100)-(2×1), with one H on each dimer atom", "note": "2p3/2 of Cl in Cl2HMoO, bonded to Mo; its own record has a doubt; its sort is unchecked against measurements. Its energy was slow to settle, probably as electrons drifted into a level that the hole pulls down, so every functional's value may include some or all of that transfer.", "r²SCAN": 203.8, "HSE06": 203.84, "PBEsol": 203.84}, {"member": "Ge(100)-(2×1), with one H on each dimer atom", "note": "2p3/2 of Cl in Cl2MoO2, bonded to Mo; its own record has a doubt; its sort is unchecked against measurements. Its energy was slow to settle, probably as electrons drifted into a level that the hole pulls down, so every functional's value may include some or all of that transfer.", "r²SCAN": 202.83, "HSE06": 202.84, "PBEsol": 202.89}], "agreement": {"margin": 0.1, "all methods": {"on_each_member's_sign": {"agree": 3, "disagree": 0}, "on_each_pair's_order": {"agree": 2, "disagree": 0, "too_close_to_tell": 1}}, "HSE06 against r²SCAN": {"on_each_member's_sign": {"agree": 3, "disagree": 0}, "on_each_pair's_order": {"agree": 2, "disagree": 0, "too_close_to_tell": 1}, "mean_difference": 0.0467, "mean_absolute_difference_as_percent_of_the_mean_size": 0.0, "mean_absolute_difference_in_changes_between_members_as_percent_of_their_mean_size": 8.2}, "PBEsol against r²SCAN": {"on_each_member's_sign": {"agree": 3, "disagree": 0}, "on_each_pair's_order": {"agree": 3, "disagree": 0}, "mean_difference": 0.04, "mean_absolute_difference_as_percent_of_the_mean_size": 0.0, "mean_absolute_difference_in_changes_between_members_as_percent_of_their_mean_size": 4.1}}}, {"quantity": "shift from free MoO2Cl2's Cl bonded to Mo, in eV", "methods_and_checks": ["Plane-wave PAW DFT in VASP 6.6.1, as the difference of total energies with and without a core hole, corrected on a surface for the hole's periodic images. Each functional takes the same structure, which r²SCAN+rVV10 in our DFT code relaxed, mostly from a learned potential's proposal. Each element's binding energies are tied to one measured line, so the functionals' agreement on their size shows little, and it's their changes between members that test them. The runs have a frozen core, and on our test molecules r²SCAN's 2p shifts of Al, Si, P and S were on average 6 to 7% larger than all-electron PySCF's, by up to 0.6 eV, and some metals' were off by as large a share or more. A small shift whose initial- and final-state parts nearly cancel can be off by a larger one. A member with unlike atoms of an element gives the sort that its note names. Unless the quantity names an element, that atom can be of another element from one member to the next, as the one that binds comes first. Outside metals each face has its own zero, its vacuum level, so a change of binding energy between faces includes that of their potentials, and spectra wouldn't show it as it stands. Members can differ in their site and coverage, and their own records have the known errors."], "members": [{"member": "Si(100)-(2×1), with one H on each dimer atom", "note": "2p3/2 of Cl in Cl2HMoO, bonded to Mo; counted from free MoO2Cl2's Cl bonded to Mo; its own record has a doubt; its sort is unchecked against measurements. Its energy was slow to settle, probably as electrons drifted into a level that the hole pulls down, so every functional's value may include some or all of that transfer.", "r²SCAN": -2.85, "HSE06": -2.81, "PBEsol": -2.85}, {"member": "Si₀.₅Ge₀.₅(100)-(2×1), with one H on each dimer atom", "note": "2p3/2 of Cl in Cl2HMoO, bonded to Mo; counted from free MoO2Cl2's Cl bonded to Mo; its own record has a doubt; its sort is unchecked against measurements. Its energy was slow to settle, probably as electrons drifted into a level that the hole pulls down, so every functional's value may include some or all of that transfer.", "r²SCAN": -2.74, "HSE06": -2.75, "PBEsol": -2.73}, {"member": "Ge(100)-(2×1), with one H on each dimer atom", "note": "2p3/2 of Cl in Cl2MoO2, bonded to Mo; counted from free MoO2Cl2's Cl bonded to Mo; its own record has a doubt; its sort is unchecked against measurements. Its energy was slow to settle, probably as electrons drifted into a level that the hole pulls down, so every functional's value may include some or all of that transfer.", "r²SCAN": -3.71, "HSE06": -3.75, "PBEsol": -3.68}], "agreement": {"margin": 0.1, "all methods": {"on_each_member's_sign": {"agree": 3, "disagree": 0}, "on_each_pair's_order": {"agree": 2, "disagree": 0, "too_close_to_tell": 1}}, "HSE06 against r²SCAN": {"on_each_member's_sign": {"agree": 3, "disagree": 0}, "on_each_pair's_order": {"agree": 2, "disagree": 0, "too_close_to_tell": 1}, "mean_difference": -0.00333, "mean_absolute_difference_as_percent_of_the_mean_size": 1.0, "mean_absolute_difference_in_changes_between_members_as_percent_of_their_mean_size": 8.2}, "PBEsol against r²SCAN": {"on_each_member's_sign": {"agree": 3, "disagree": 0}, "on_each_pair's_order": {"agree": 3, "disagree": 0}, "mean_difference": 0.0133, "mean_absolute_difference_as_percent_of_the_mean_size": 0.4, "mean_absolute_difference_in_changes_between_members_as_percent_of_their_mean_size": 3.1}}}, {"quantity": "shift from the substrate's own line, of a surface atom that the species has changed, in eV", "methods_and_checks": ["Plane-wave PAW DFT in VASP 6.6.1, as the difference of total energies with and without a core hole, corrected on a surface for the hole's periodic images. Each functional takes the same structure, which r²SCAN+rVV10 in our DFT code relaxed, mostly from a learned potential's proposal. Each element's binding energies are tied to one measured line, so the functionals' agreement on their size shows little, and it's their changes between members that test them. The runs have a frozen core, and on our test molecules r²SCAN's 2p shifts of Al, Si, P and S were on average 6 to 7% larger than all-electron PySCF's, by up to 0.6 eV, and some metals' were off by as large a share or more. A small shift whose initial- and final-state parts nearly cancel can be off by a larger one. A member with unlike atoms of an element gives the sort that its note names. Unless the quantity names an element, that atom can be of another element from one member to the next, as the one that binds comes first. Outside metals each face has its own zero, its vacuum level, so a change of binding energy between faces includes that of their potentials, and spectra wouldn't show it as it stands. Members can differ in their site and coverage, and their own records have the known errors."], "members": [{"member": "Si(100)-(2×1), with one H on each dimer atom", "note": "2p3/2 of surface Si bonded to 2 Si, and to O and Mo of the species; its sort is unchecked against measurements", "r²SCAN": 1.13, "HSE06": 1.21, "PBEsol": 0.99}, {"member": "Si₀.₅Ge₀.₅(100)-(2×1), with one H on each dimer atom", "note": "2p3/2 of surface Si bonded to Si and 2 Ge, and to O of the species; its sort is unchecked against measurements", "r²SCAN": 0.82, "HSE06": 0.82, "PBEsol": 0.72}, {"member": "Ge(100)-(2×1), with one H on each dimer atom", "note": "3d5/2 of surface Ge bonded to H and 2 Ge, and to O of the species; its sort is unchecked against measurements", "r²SCAN": 1.01, "HSE06": 1.02, "PBEsol": 0.93}], "agreement": {"margin": 0.1, "all methods": {"on_each_member's_sign": {"agree": 3, "disagree": 0}, "on_each_pair's_order": {"agree": 2, "disagree": 0, "too_close_to_tell": 1}}, "HSE06 against r²SCAN": {"on_each_member's_sign": {"agree": 3, "disagree": 0}, "on_each_pair's_order": {"agree": 3, "disagree": 0}, "mean_difference": 0.03, "mean_absolute_difference_as_percent_of_the_mean_size": 3.0, "mean_absolute_difference_in_changes_between_members_as_percent_of_their_mean_size": 25.8}, "PBEsol against r²SCAN": {"on_each_member's_sign": {"agree": 3, "disagree": 0}, "on_each_pair's_order": {"agree": 2, "disagree": 0, "too_close_to_tell": 1}, "mean_difference": -0.107, "mean_absolute_difference_as_percent_of_the_mean_size": 10.8, "mean_absolute_difference_in_changes_between_members_as_percent_of_their_mean_size": 19.4}}}]}